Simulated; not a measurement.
{"formula": "Sr2Rh2Zn15", "space_group": "R-3m", "property": "relaxed structure and formation energy", "method": {"name": "r²SCAN", "program": "dft", "known_error": "On alloys and other crystals with few anions or none in our tests, it missed measured formation enthalpies by 0.05 eV per atom and volumes by 1.5% on average. Its competing phases and elements may have used any of our builds. Put on one zero, their energies agreed within 0.13 meV per atom in nine of ten, but about one magnetic run in fifty ended in another state."}, "notes": ["A learned potential took the relaxation's first steps, and DFT finished it. No distortion of lower symmetry was looked for, except any that an order of spins or orbitals brings, so the crystal may be unstable against one.", "The hull is built from a list of measured and predicted phases of these elements, in the same method. Most of those were relaxed by a learned potential and then loosely by DFT, which in a few left the potential's cell as it was.", "In our tests the cohesive energies of 22 transition metals missed by 0.4 eV per atom on average, and a compound carries its elements' errors in proportion.", "The states at the Fermi level are averaged over about 0.1 eV.", "A label such as Zn1 counts that element's sites, in the structure's order.", "The formation energy is relative to fcc Sr (ferromagnetic in r²SCAN, unlike the real metal; the moments lower that metal by about 8 meV per Sr atom), fcc Rh and hcp Zn.", "Our list of phases has no other structure of this formula, so none was compared."], "structure": {"cell": {"a": 9.063, "c": 13.069}, "sites": [["Sr", "6c", 0, 0, 0.3417], ["Rh", "6c", 0, 0, 0.1055], ["Zn", "9d", 0.5, 0, 0.5], ["Zn", "18f", 0.278, 0, 0], ["Zn", "18h", 0.1621, 0.8379, 0.1793]], "relaxed_in": "r²SCAN", "before_relaxation": {"source": "a calculated one from the Alexandria database", "space_group": "R-3m", "cell": {"a": 9.163, "c": 13.303}, "sites": [["Sr", "6c", 0, 0, 0.3401], ["Rh", "6c", 0, 0, 0.1063], ["Zn", "9d", 0.5, 0, 0.5], ["Zn", "18f", 0.2792, 0, 0], ["Zn", "18h", 0.1627, 0.8373, 0.1805]]}}, "values": {"formation_energy_eV_per_atom": -0.256, "energy_above_hull_meV_per_atom": 59, "cohesive_energy_eV_per_atom": 2.18, "band_gap_eV": 0.0, "states_at_fermi_level_per_eV_per_atom": 0.38, "unenhanced_sommerfeld_coefficient_mJ_per_K2_per_mol_of_atoms": 0.89, "density_g_per_cm3": 7.3, "volume_Å3_per_atom": 16.31, "magnetic_order": "none", "dimensions_of_bonding": 3, "is_polar": false, "nearest_neighbours_Å": {"Zn–Zn": 2.52, "Rh–Zn": 2.72, "Sr–Rh": 3.09}, "neighbours": {"Sr": "1 Rh at 3.09 Å and 18 Zn at 3.29 to 3.49 Å", "Rh": "12 Zn (3 at 2.72, 3 at 2.74 and 6 at 2.87 Å), 1 Rh at 2.76 Å and 1 Sr at 3.09 Å", "Zn1": "8 Zn (4 at 2.55 and 4 at 2.59 Å), 2 Rh at 2.74 Å and 2 Sr at 3.48 Å [icosahedron]", "Zn2": "8 Zn at 2.52 to 2.85 Å, 2 Rh at 2.87 Å and 2 Sr at 3.30 Å [distorted icosahedron]", "Zn3": "8 Zn at 2.59 to 2.85 Å, 1 Rh at 2.72 Å and 3 Sr (1 at 3.29, 1 at 3.31 and 1 at 3.49 Å) [distorted icosahedron]"}, "lowest_mixture_of_other_formulas": [{"formula": "SrZn5", "space_group": "Pnma", "share_of_atoms": 0.632, "formation_energy_eV_per_atom": -0.26, "structure_is_from": "the Materials Project"}, {"formula": "Rh2Zn5", "space_group": "Pbam", "share_of_atoms": 0.368, "formation_energy_eV_per_atom": -0.411, "structure_is_by_analogy": true}], "energy_above_that_mixture_meV_per_atom": 59}, "notes_on_the_results": {"notes": ["No lower state came from starting with parallel or opposed spins."]}, "run_times": {"relaxation_and_ground_state": ["The learned potential PET-MAD, first guess at the structure, which DFT may not use (19 atoms): 12 s on 4 vCPUs (Intel Xeon).", "r²SCAN single point, 3 runs (19 atoms): from 10 s (108 k-points, light settings) to 29 s (32 k-points, spin-polarised) on 4 vCPUs (AMD EPYC), summing to 54 s.", "r²SCAN single point, 8 runs: from 9 s (19 atoms, 108 k-points, spin-polarised, light settings) to 38 s (38 atoms, 64 k-points, spin-polarised, light settings) on 16 vCPUs, summing to 2.2 min.", "r²SCAN relaxation (19 atoms, 112 k-points, 5 steps): 8 s on 16 vCPUs (AMD EPYC).", "r²SCAN single point with band energies (19 atoms, 175 k-points, bands at 98 k-points): 10 s on 16 vCPUs (AMD EPYC).", "Together these used 45 vCPU-minutes."]}}